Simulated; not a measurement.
{"formula": "Sr3ZnGa2", "space_group": "Cmmm", "property": "optical response and colour of a metal", "method": {"name": "r²SCAN", "program": "dft", "known_error": "In our tests on 21 metals, its reflectance near 633 nm missed the measured one by 4 percentage points in the median, but by 19 to 28 in copper, TiN and AuAl₂, and in an earlier test by 38 in VN."}, "notes": ["The spectrum is that of independent particles, without local fields or spin–orbit coupling. The free electrons' damping isn't calculated, but taken as 0.1 eV. The transitions between bands are smeared by 0.1 eV, and their lifetimes, which would smooth peaks and dips, are left out.", "A reflectance is a flat surface's at normal incidence, and the colour is that of its mirror reflection in daylight. They and ε are means over polarisations. The film is free-standing and has that mean ε, and the sunlight is AM1.5G. The sphere is far smaller than the wavelength, and a value for a range is a mean over photon energy.", "The lowest plasmon is taken as the first energy at which ε₁ rises through zero with an ε₂ under 2, or under 5 if that zero is sharp. The strongest peak of energy loss can lie far higher. Over 8 eV ε₁ often grazes zero, so the plasmon can be many eV wide, and another zero could have counted. Its energy hasn't been tested against measurement."], "structure": {"cell": {"a": 5.488, "b": 16.481, "c": 3.885}, "sites": [["Sr", "2a", 0, 0, 0], ["Sr", "4i", 0, 0.3327, 0], ["Zn", "2c", 0.5, 0, 0.5], ["Ga", "4j", 0, 0.1668, 0.5]], "relaxed_in": "r²SCAN", "starting_structure": "a guess, made by putting other elements into a known structure and scaling its cell"}, "values": {"unscreened_plasma_energy_of_free_electrons_eV": 4.91, "least_unscreened_plasma_energy_over_polarisations_eV": 4.78, "polarisation_of_plasmon_and_onset": "none, as they are those of the mean ε", "lowest_plasmon_eV": 10.6, "interband_onset_eV": null, "reflectance_percent": {"450 nm": 60, "550 nm": 61, "633 nm": 65, "650 nm": 65}, "permittivity_at_633_nm": {"ε1": -9.0, "ε2": 11}, "interband_ε2": {"0.5 eV": 56, "0.75 eV": 24, "1 eV": 18, "1.25 eV": 17, "1.5 eV": 17, "2 eV": 11, "3 eV": 4.8, "5 eV": 4.1}, "plasmonic_quality_−ε1/ε2_at_633_nm": 0.79, "colour_CIELAB": {"L*": 83, "a*": 2, "b*": 1, "C*": 2}, "sunlight_absorbed_by_an_opaque_piece_percent": 33, "daylight_through_a_10_nm_film_percent": 38, "width_of_hyperbolic_range_eV": 0.0, "absorption_of_a_small_sphere_in_water_um2_per_um3": {"400 to 700 nm": 32, "700 to 1350 nm": 6.4}, "mean_interband_ε2_from_800_to_2500_nm": 23}, "ground_state": {"method": "r²SCAN", "program": "dft", "energy_above_hull_meV_per_atom": 89, "magnetic_order": "none"}, "notes_on_the_results": {"notes": ["The free electrons' plasma energy is 4.91 eV (4.8 along a, 4.8 along b and 5.1 along c). The mean ε₁ first rises through zero at 4.49 eV, but with an ε₂ of 3.7 that is too damped to count as a plasmon. With such a loss a zero counts only if its width is under a fifth of its energy, and this one's width is 3.82 eV. The lowest zero that is sharp, or has little loss, is the plasmon at 10.60 eV.", "Up to 8 eV, the mean ε₂ of the transitions between bands has a local peak of 4.5 at 5.3 eV. It is already over 1 at 0.3 eV, the lowest energy that is looked at, so no onset is given. A clear window, in which it stays under 1 just above the plasmon, is looked for only where the plasmon lies under 5 eV.", "At 633 nm, depending on the polarisation, it reflects 67% along a, 63% along b and 64% along c, a contrast of 4 points.", "Between 0.5 and 5 eV, a small sphere of it in water absorbs with its most prominent peak at 3.62 eV, where its cross-section for each volume is 96 μm² per μm³ and ε is −2.3 + 3.5i. The sphere's plasmon needs ε₁ near −3.5 and a small ε₂.", "From 4.47 eV to 4.64 eV, ε₁ is negative for one polarisation and positive for another. But to count as hyperbolic it has to be larger in size than ε₂ in both, and no such range is 0.05 eV wide. Within that stretch it comes nearest at 4.61 eV, where ε is −0.13 + 4.3i along a, 0.02 + 4.3i along b and 0.14 + 4.4i along c."]}, "run_times": {"this_property": ["r²SCAN single point with independent-particle optics (6 atoms, 336 k-points, 168-point k-mesh for the optics, 99 bands, k·p interpolation between the k-points): 99 s on 4 vCPUs (Intel Xeon)."]}}